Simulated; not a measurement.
{"formula": "MnGa4", "space_group": "Im-3m", "property": "relaxed structure and ground state", "method": {"name": "r²SCAN", "program": "dft", "in_general": "The crystal is relaxed with density functional theory in a plane-wave PAW code, using r²SCAN, a meta-GGA functional, with spin. DFT starts from a learned potential's guess (PET-MAD or PET-OMat) where that lies near the starting structure, and from the starting structure too where the guess goes far. A few collinear magnetic orders are tried wherever a moment survives, and the relaxation keeps the starting symmetry unless such an order lowers it. All this is at 0 K, for perfectly ordered crystals, without zero-point energy, spin–orbit coupling, a Hubbard U or long-range dispersion forces.", "caveats": ["In our tests r²SCAN made most magnetic metals' net moments too large, a few by over half. A weak moment can be several times too large, and even a large one may not be real."]}, "notes": ["In our tests r²SCAN made most magnetic metals' net moments too large, a few by over half. A weak moment can be several times too large, and even a large one may not be real."], "structure": {"cell": {"a": 5.569}, "sites": [["Mn", "2a", 0, 0, 0], ["Ga", "8c", 0.25, 0.25, 0.25]], "relaxed_in": "r²SCAN", "starting_structure": "a calculated one from the Materials Project", "before_relaxation": {"space_group": "Im-3m", "cell": {"a": 5.544}, "sites": [["Mn", "2a", 0, 0, 0], ["Ga", "8c", 0.25, 0.25, 0.25]]}}, "values": {"volume_Å3_per_atom": 17.27, "density_g_per_cm3": 6.42, "formation_energy_eV_per_atom": -0.14, "cohesive_energy_eV_per_atom": 3.06, "band_gap_eV": 0.0, "magnetic_order": "antiferromagnetic", "net_spin_moment_μB_per_formula_unit": 0.0, "largest_atomic_spin_moment_μB": 1.9}, "notes_on_the_results": {"notes": ["Relaxed MnGa₄: space group Im-3m, 5 atoms in the primitive cell, 17.27 Å³ per atom, 6.42 g/cm³", "Neighbours: Mn has 8 Ga at 2.41 Å [cube]. Ga has 2 Mn at 2.41 Å (180° apart) and 6 Ga at 2.78 Å.", "Formation energy: −0.140 eV per atom, from antiferromagnetic δ-Mn (space group Im-3m, lower in r²SCAN than its usual form) and α-Ga (space group Cmce).", "Magnetism: antiferromagnetic, with no net moment. Spins are opposed in all of the Mn–Mn pairs at 4.82 Å and in none at 5.57 Å. The spins form alternating (100) layers, 2.8 Å apart. The moments within atomic spheres, whose radii are about 0.4 of each atom's shortest bond and so grow with it, are Mn ±1.90 μB.", "This is the lowest state found from nine collinear starts. On the structure relaxed from parallel spins, rougher runs with fewer k-points give the states these energies in meV per Mn, by the share of Mn–Mn pairs that are opposed: this order (all at 4.80 Å and none at 5.54 Å), −143; parallel (1.1 μB on Mn), 0; half at 4.80 Å and 2/3 at 5.54 Å, +7.0; half at 4.80 Å and all at 5.54 Å (1.4 μB on Mn), +98. With each relaxed and with the full k-points, this state lies 148 meV per Mn below parallel spins. The list leaves out the state without moments, which lies at +159.", "Band gap (r²SCAN): none, so it is a metal. The density of states at the Fermi level, averaged over about 0.1 eV, is 0.22 per eV per atom."]}, "run_times": {"this_calculation": ["r²SCAN single point, 14 runs: from 4 s (5 atoms, 8×8×8 k-mesh, light settings) to 21 s (10 atoms, 256 k-points, spin-polarised, light settings) on 4 vCPUs, summing to 2.4 min.", "r²SCAN relaxation, 2 runs (5 atoms, 8×8×8 k-mesh, spin-polarised, 4 steps): 10 to 11 s each on 4 vCPUs (AMD EPYC).", "r²SCAN relaxation, 2 runs (10 atoms, spin-polarised): 8 s (256 k-points, 5 steps) and 13 s (240 k-points, 6 steps) on 16 vCPUs (AMD EPYC).", "r²SCAN single point with band energies (10 atoms, 500 k-points, bands at 68 k-points, spin-polarised): 8 s on 16 vCPUs (AMD EPYC).", "Together these used 19 vCPU-minutes."]}}